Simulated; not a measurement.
{"formula": "C26H36N4O8Zn", "space_group": "P-1", "property": "Bader charges", "method": {"name": "r²SCAN+rVV10, with Bader's analysis of the density", "program": "our DFT code", "known_error": "In our tests on over 100 crystals, our DFT code's and VASP's mean charges of an element differed by 0.01 e in the median, and by about 0.3 e at most, in perchlorates, where our DFT code's match a calculation with all the electrons."}, "notes": ["Sites are numbered by element in the order of the structure's list, and are given only where an element's atoms differ by 0.05 e or more.", "A Bader charge is not an oxidation state: in a salt it's usually smaller, and in an alloy it also counts how the atoms share the space.", "Our own script averages the atoms' charges, and gives any maximum of the density on a bond between two like atoms of a non-metal or metalloid to those atoms.", "The remaining notes are on the crystal's structure and ground state.", "The gap in r²SCAN+rVV10 is typically 20 to 30% too narrow, by our tests."], "values": {"mean_charges_e": {"N": -1.21, "H": 0.19, "Zn": 1.39, "C": 0.26, "O": -1.27}, "charges_of_unlike_sites_e": {"N1": -1.34, "N2": -1.08, "H1": 0.01, "H2": 0.03, "H3": 0.1, "H4": 0.4, "H5": 0.09, "H6": 0.0, "H7": 0.1, "H8": 0.08, "H9": 0.63, "H10": 0.09, "H11": 0.64, "H12": -0.01, "H13": 0.61, "H14": 0.02, "H15": 0.09, "H16": 0.0, "H17": 0.01, "H18": 0.63, "C1": 0.54, "C2": 0.35, "C3": -0.04, "C4": -0.01, "C5": 1.72, "C6": -0.04, "C7": -0.05, "C8": -0.04, "C9": 0.53, "C10": -0.02, "C11": 0.36, "C12": 0.01, "C13": 0.01}, "mean_basin_volumes_Å3": {"N": 12.6, "H": 5.3, "Zn": 9.0, "C": 9.3, "O": 17.3}}, "structure": {"cell": {"a": 8.058, "b": 7.982, "c": 11.141, "alpha": 89.4, "beta": 77.71, "gamma": 67.07}, "sites": [["N", "2i", 0.1067, 0.7274, 0.051], ["N", "2i", 0.2012, 0.5031, 0.6921], ["H", "2i", 0.0553, 0.3673, 0.3627], ["H", "2i", 0.0552, 0.393, 0.6056], ["H", "2i", 0.0954, 0.1966, 0.7894], ["H", "2i", 0.1676, 0.6065, 0.7574], ["H", "2i", 0.2081, 0.0054, 0.6332], ["H", "2i", 0.2321, 0.6557, 0.5381], ["H", "2i", 0.296, 0.2475, 0.1686], ["H", "2i", 0.2968, 0.0248, 0.4083], ["H", "2i", 0.3039, 0.989, 0.0238], ["H", "2i", 0.3207, 0.6297, 0.8976], ["H", "2i", 0.3191, 0.0479, 0.8834], ["H", "2i", 0.3044, 0.3444, 0.4531], ["H", "2i", 0.3376, 0.274, 0.7405], ["H", "2i", 0.3955, 0.7059, 0.6901], ["H", "2i", 0.4489, 0.3141, 0.9655], ["H", "2i", 0.4554, 0.5277, 0.3301], ["H", "2i", 0.487, 0.2549, 0.5292], ["H", "2i", 0.4772, 0.8793, 0.235], ["Zn", "1a", 0, 0, 0], ["C", "2i", 0.0244, 0.6909, 0.1591], ["C", "2i", 0.0251, 0.505, 0.6736], ["C", "2i", 0.0509, 0.0093, 0.373], ["C", "2i", 0.0852, 0.5211, 0.2062], ["C", "2i", 0.1039, 0.0229, 0.2371], ["C", "2i", 0.1164, 0.0046, 0.5749], ["C", "2i", 0.1668, 0.014, 0.4488], ["C", "2i", 0.2414, 0.3825, 0.1358], ["C", "2i", 0.2557, 0.5928, 0.9833], ["C", "2i", 0.3268, 0.4188, 0.0223], ["C", "2i", 0.3171, 0.5385, 0.5819], ["C", "2i", 0.4087, 0.3753, 0.4861], ["C", "2i", 0.4633, 0.5868, 0.6228], ["O", "2i", 0.027, 0.9096, 0.8178], ["O", "2i", 0.2731, 0.9677, 0.1857], ["O", "2i", 0.2814, 0.9698, 0.943], ["O", "2i", 0.3977, 0.144, 0.7557]], "relaxed_in": "r²SCAN+rVV10", "starting_structure": "a measured one from the Crystallography Open Database"}, "ground_state": {"method": "r²SCAN+rVV10", "program": "our DFT code", "energy_above_hull_meV_per_atom": 127, "magnetic_order": "none"}, "notes_on_the_results": {"notes": ["The basins leave out 2% of the cell, where the density is under 0.001 electrons per bohr³.", "The remaining notes are on the crystal's structure and ground state.", "Its volume ends 7% smaller than in the measured structure from which it began. The calculation leaves out thermal and zero-point expansion."]}, "run_times": {"this_property": ["Our DFT code, r²SCAN+rVV10 single point with Bader charges (75 atoms, 75 k-points): 39 s on 16 vCPUs (AMD EPYC)."]}}